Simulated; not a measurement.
{"molecule": "WOCl4(py)", "what": "The cross section and rate for the ionisation of tetrachlorooxo(pyridine)tungsten by electrons, with its polarisability, in the gas", "formula": "C5H5Cl4NOW", "ligands": {"py": "pyridine"}, "about": "Each species is calculated as one molecule in vacuum, in its lowest form found. Molecules are chosen to fill series, and some have never been made.", "series": ["The ions of WOCl4L (L neutral), in the gas"], "method": {"structure": "The lowest form found of the neutral, a singlet, from starts that the learned potential OrbMol-v2 proposed. It was relaxed in ωB97X-D3(BJ), in PySCF.", "cross_section": "The binary-encounter-Bethe (BEB) model of Kim and Rudd (Phys. Rev. A 50, 3954), a formula with no fitted constant, on the binding and kinetic energies of Hartree–Fock orbitals from PySCF 2.15.1. Those are in def2-TZVP. The level with the largest share (99%) of the orbital that ωB97X-D3(BJ)'s ion lacks is moved to ωB97M-V's vertical ionisation energy, as is any that lies above that, and the others keep Hartree–Fock's energies, which are often too deep. The rates depend strongly on those levels, so they're rougher than the peak. It's the total over all the ions that a collision gives, but leaves out excitation followed by autoionisation. Orbitals of like energies are listed together. Atoms beyond Ne have that basis uncontracted, and SBKJC core potentials, after Huo and Kim (Chem. Phys. Lett. 319, 576). Ionisation from those cores is left out.", "on_G₀W₀'s_levels": "The same sum, on ωB97X-D3(BJ)'s orbitals in that basis, with their binding energies from PySCF's G₀W₀ (density-fitted, by analytic continuation), and with no level moved. Each estimates a band of the photoelectron spectrum, without spin–orbit coupling, though beyond about 20 eV a real band often breaks up into satellites. Levels that DFT puts deeper than 40 eV only keep DFT's energies, and are marked so. A level's make-up is Löwdin's, in the free atoms' orbitals.", "dipole_and_polarisability": "ωB97M-V without its VV10 term, in PySCF, with all electrons in x2c-TZVPPall and diffuse functions. The polarisability is the electronic part alone, from the dipole in small static fields."}, "checks_against_measurements": ["On 1 measured peak cross section of a transition metal's compound, BEB on Hartree–Fock's levels is off by 0.30 Å² (2.0%), but that is too few to judge. BEB on G₀W₀'s levels is off by 9.7%.", "The rates, and the cross sections away from the peak, aren't checked.", "On 23 measured first photoelectron bands of transition metals' compounds (mostly closed shells), G₀W₀ is off by a mean of 0.25 eV (2.6%) and at most 0.7 eV, which passes the limit of 5% that was set beforehand. Their deeper levels aren't checked.", "On 16 measured polarisabilities (of hydrides, halides, three metallocenes and OsO4), ωB97M-V is off by a mean of 0.31 Å³ (3.6%), which passes the limit of 6% that was set beforehand, as do its trends. It had no case like this one, so this counts as unchecked."], "vertical_ionisation_energy_eV": {"ωB97M-V": 10.25, "PBE0-D3(BJ)": 9.88, "r²SCAN-D4": 9.57, "B2GP-PLYP-D3(BJ)": 10.3}, "Hartree–Fock_orbitals_[binding_eV,kinetic_eV,electrons]": [[10.4, 29.1, 2, "moved to the ionisation energy"], [11.5, 33.1, 2], [11.6, 26.2, 2], [12.3, 25.4, 4], [12.5, 31.2, 4], [12.6, 23.7, 2], [12.8, 34.2, 2], [13.7, 39.4, 2], [14.1, 25.3, 4], [15.1, 22.1, 2], [15.2, 38.2, 2], [15.9, 32.9, 2], [16.0, 28.9, 2], [16.0, 38.8, 2], [16.3, 46.6, 2], [16.7, 36.7, 2], [16.8, 42.4, 2], [17.4, 32.9, 2], [17.9, 47.0, 2], [18.7, 35.6, 2], [19.2, 42.2, 2], [20.9, 27.8, 2], [24.5, 42.2, 4], [29.1, 32.2, 2], [29.4, 15.9, 4], [29.4, 27.6, 2], [30.1, 16.0, 2], [30.7, 42.8, 2], [35.2, 80.2, 2], [35.8, 51.6, 2], [58.9, 50.3, 6], [99.4, 37.0, 2], [307.4, 435.9, 10], [425.3, 601.9, 2], [561.6, 794.7, 2]], "BEB_cross_section_Å²": {"12 eV": 0.323, "15 eV": 2.75, "20 eV": 8.69, "30 eV": 17.7, "50 eV": 25.7, "70 eV": 27.6, "100 eV": 27.2, "200 eV": 21.8, "500 eV": 12.9, "1000 eV": 7.85}, "its_peak": {"eV": 78, "Å²": 27.7}, "BEB_rate_coefficient_for_Maxwellian_electrons_m³_per_s": {"kT = 2 eV": {"value": 3.9e-16, "with_the_methods'_highest_and_lowest_ionisation_energies": [3.9e-16, 4.5e-16]}, "kT = 3 eV": {"value": 3.9e-15, "with_the_methods'_highest_and_lowest_ionisation_energies": [3.9e-15, 4.2e-15]}, "kT = 5 eV": {"value": 3e-14, "with_the_methods'_highest_and_lowest_ionisation_energies": [3e-14, 3.1e-14]}, "kT = 10 eV": {"value": 1.7e-13, "with_the_methods'_highest_and_lowest_ionisation_energies": [1.7e-13, 1.8e-13]}}, "on_G₀W₀'s_levels": {"G₀W₀_levels_[binding_eV,kinetic_eV,electrons,make-up]": [[10.4, 30.9, 2, "85% C 2p"], [10.6, 26.6, 2, "97% Cl 3p"], [11.0, 34.7, 2, "52% Cl 3p, 24% C 2p"], [11.2, 25.7, 4, "98% Cl 3p"], [11.3, 33.3, 2, "81% Cl 3p"], [11.3, 42.4, 2, "40% Cl 3p, 32% N 2p"], [11.5, 24.2, 2, "89% Cl 3p"], [11.7, 32.9, 2, "41% C 2p, 35% Cl 3p"], [12.2, 35.2, 2, "56% Cl 3p"], [12.8, 26.0, 4, "89% Cl 3p"], [13.6, 27.9, 2, "60% Cl 3p, 24% W 5d"], [13.9, 38.8, 2, "59% C 2p, 29% H 1s"], [14.1, 40.3, 2, "31% Cl 3p, 24% O 2p"], [14.3, 29.6, 2, "61% Cl 3p, 31% W 5d"], [14.3, 45.3, 4, "44% O 2p, 28% W 5d"], [14.8, 33.2, 2, "51% Cl 3p"], [14.9, 33.0, 2, "38% C 2p, 26% N 2p"], [15.5, 44.9, 2, "27% C 2p, 20% N 2p"], [15.7, 33.7, 2, "65% C 2p, 22% H 1s"], [17.0, 35.6, 2, "40% C 2p, 37% H 1s"], [17.1, 42.5, 2, "74% C 2p"], [18.7, 27.7, 2, "51% C 2p, 24% H 1s"], [21.4, 43.0, 4, "42% C 2p, 29% C 2s"], [24.5, 16.0, 4, "92% Cl 3s"], [24.7, 36.2, 2, "41% C 2s, 32% Cl 3s"], [24.8, 24.7, 2, "65% Cl 3s"], [25.2, 18.1, 2, "72% Cl 3s"], [26.1, 42.2, 2, "49% C 2s, 25% C 2p"], [29.0, 83.2, 2, "78% O 2s"], [30.1, 50.4, 2, "37% N 2s, 32% C 2s"], [52.7, 50.2, 6, "97% W 5p", "DFT's"], [88.5, 37.4, 2, "97% W 5s", "DFT's"], [281.2, 435.4, 10, "99% C 1s", "DFT's"], [393.9, 601.3, 2, "100% N 1s", "DFT's"], [524.8, 793.9, 2, "100% O 1s", "DFT's"]], "BEB_cross_section_Å²": {"12 eV": 0.877, "15 eV": 4.67, "20 eV": 12.2, "30 eV": 22.7, "50 eV": 31.2, "70 eV": 32.9, "100 eV": 31.9, "200 eV": 25.2, "500 eV": 14.7, "1000 eV": 8.92}, "its_peak": {"eV": 73, "Å²": 32.9}, "BEB_rate_coefficient_for_Maxwellian_electrons_m³_per_s": {"kT = 2 eV": 6.7e-16, "kT = 3 eV": 6.1e-15, "kT = 5 eV": 4.3e-14, "kT = 10 eV": 2.3e-13}, "agreement": "Its first level, at 10.37 eV, is 1% above ωB97M-V's vertical ionisation energy. Its peak is 19% above that on Hartree–Fock's levels, and its rate at kT = 3 eV is 55% above theirs."}, "in_ωB97M-V": {"dipole_moment_D": 6.45, "mean_polarisability_Å³": 25.0}, "atoms_in_ωB97X-D3(BJ)_Å": "W 0.000 0.000 0.000; O 1.263 0.829 -0.709; Cl -1.570 1.687 -0.040; Cl 0.451 0.525 2.199; Cl -0.946 -0.855 -1.920; Cl 1.063 -2.019 0.331; C -2.593 -0.644 1.998; C -3.656 -1.296 2.613; C -3.967 -2.595 2.215; C -3.198 -3.188 1.216; C -2.154 -2.462 0.655; N -1.856 -1.213 1.036; H -2.317 0.373 2.281; H -4.225 -0.784 3.392; H -4.796 -3.137 2.678; H -3.399 -4.203 0.867; H -1.528 -2.890 -0.129", "run_times": ["ωB97X-D3(BJ) relaxations of a neutral species, with its vibrations, and its single points in four functionals and with spin–orbit coupling, and its ions at that structure, its Hartree–Fock orbitals and its dipole in small fields, in PySCF (17 atoms): 2,369 s on 16 vCPUs (AMD EPYC).", "ωB97X-D3(BJ) single points of a neutral and its cation, with the neutral's Hartree–Fock orbitals and G0W0 levels, in PySCF (17 atoms): 591 s on 16 vCPUs (Intel Xeon)."]}